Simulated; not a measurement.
{"material": "amorphous Al₁O₁.₀₉N₀.₂₇ on GaN", "family": "amorphous insulators on GaN and silicon carbide", "design": {"channel": "GaN", "host": "Al", "guest": null, "share": 0.5, "nitrogen": 0.2}, "what": "one periodic stack of amorphous Al₁O₁.₀₉N₀.₂₇ and GaN(0001), with two interfaces", "formula": "Al57Ga120H18N137O69", "method": "Quenched from the melt with the learned potential PET-MAD, and partly relaxed in r²SCAN with the channel's inner planes held. The barriers use this stack's line-up, HSE06 edges for the channel, and dielectric-dependent PBE0 edges for the vibrating glass. The channel is two mirrored halves, whose backs are capped with hydrogen and face each other across a gap.", "check_against_measurements": {"summary": "Barriers for holes were compared with 18 photoemission values from three groups, mostly of simple oxides on GaN. A change of insulator within one group's values was 0.63 eV off, against 1.03 eV for predicting no change, but among the metal oxides alone it was hardly better than predicting no change. Barriers for electrons failed the same check (1.6 eV off, no better than no change), and oxynitrides, the interface's own dipole and the other properties are unchecked.", "properties": {"barrier for holes": {"bar": "missed, with an error in a change of 0.63 eV, where 0.5 was allowed and predicting no change gives 1.03", "least_change_taken_as_resolved": "0.65 eV"}}, "failed": {"barrier for electrons": "an error in a change of 1.63 eV, against a bar of 0.50 and 1.60 for predicting no change"}}, "known_limit": "Against 12 measured cases on GaN and SiC, ten of this method's conduction edges were within about 0.8 eV, as often high as low. MgO's was about 3 eV too low, and that of an oxide of Al and Ti 1.5 eV too high. So a change in the barrier for electrons between insulators was no better than predicting none.", "caveats": ["By our own rule, a cell is partly crystallised if its cations' strongest Bragg peak is over half a perfect crystal's. Glassy ones have 0.15 to 0.4 of it, and some lie between.", "The hybrid's gaps of these glasses can miss those of real films by about 2 eV either way. Silica's is 9.9 eV against a measured 8.9 (Afanas'ev and Stesmans, 2000), and MgO's barriers on GaN are 2.3 eV for holes and 0.1 for electrons, against a measured 1.2 and 2.8 (Supardan and colleagues, 2019)."], "against_photoemission": "This very pair wasn't compared. In the check's Al₂O₃ on GaN, the insulator's conduction edge over the channel's valence edge is 0.13 eV above the median of 3 series of measurements (whose values span 0.8 eV), and the barrier for holes is within 0.1 eV of the median of 2 series of measurements (whose values span 0.8 eV). Nitrogen moves the valence edge, and this design may miss by another amount.", "quench_ps": 13.8, "partly_crystallised": false, "strongest_bragg_peak_of_the_cations": 0.264, "barriers_ev": {"electrons": 2.282, "holes": 0.485}, "r2scan_gap_at_one_k_point_ev": 0.954, "largest_force_left_ev_angstrom": 0.069, "structure_from_learned_potential": {"lattice_angstrom": [[9.567, 5.524, 0.0], [-9.567, 5.524, 0.0], [0.0, 0.0, 45.923]], "sites_fractional": [["Ga", 0.0077, 0.5059, 0.6113], ["Ga", 0.1748, 0.8407, 0.6119], ["Ga", 0.0044, 0.0027, 0.6099], ["Ga", 0.175, 0.3339, 0.6127], ["Ga", 0.3359, 0.6675, 0.6098], ["Ga", 0.3404, 0.1724, 0.6099], ["Ga", 0.5028, 0.4971, 0.6118], ["Ga", 0.6679, 0.8298, 0.608], ["Ga", 0.5011, 0.0004, 0.6074], ["Ga", 0.6757, 0.3427, 0.6103], ["Ga", 0.8418, 0.6729, 0.6109], ["Ga", 0.829, 0.1622, 0.615], ["N", 0.1714, 0.6706, 0.5968], ["N", 0.3365, 0.0034, 0.5956], ["N", 0.1704, 0.1663, 0.5965], ["N", 0.339, 0.503, 0.5973], ["N", 0.503, 0.8331, 0.5955], ["N", 0.507, 0.3372, 0.5959], ["N", 0.6711, 0.665, 0.5965], ["N", 0.8349, 0.0022, 0.598], ["N", 0.6719, 0.171, 0.5983], ["N", 0.8429, 0.5064, 0.5965], ["N", 0.0066, 0.838, 0.5966], ["N", 0.0005, 0.331, 0.6008], ["Ga", 0.1671, 0.6676, 0.5544], ["Ga", 0.3326, 0.0001, 0.5538], ["Ga", 0.1674, 0.1666, 0.5543], ["Ga", 0.3345, 0.5002, 0.5547], ["Ga", 0.4998, 0.8325, 0.5534], ["Ga", 0.5009, 0.3341, 0.554], ["Ga", 0.667, 0.6653, 0.5542], ["Ga", 0.8339, 0.0011, 0.5546], ["Ga", 0.6683, 0.168, 0.5547], ["Ga", 0.8348, 0.5013, 0.5543], ["Ga", 0.001, 0.8337, 0.5544], ["Ga", 0.0001, 0.3327, 0.5559], ["N", 0.0, 0.5, 0.5405], ["N", 0.1667, 0.8333, 0.5405], ["N", 0.0, 0.0, 0.5405], ["N", 0.1667, 0.3333, 0.5405], ["N", 0.3333, 0.6667, 0.5405], ["N", 0.3333, 0.1667, 0.5405], ["N", 0.5, 0.5, 0.5405], ["N", 0.6667, 0.8333, 0.5405], ["N", 0.5, 0.0, 0.5405], ["N", 0.6667, 0.3333, 0.5405], ["N", 0.8333, 0.6667, 0.5405], ["N", 0.8333, 0.1667, 0.5405], ["Ga", 0.0, 0.5, 0.4979], ["Ga", 0.1667, 0.8333, 0.4979], ["Ga", 0.0, 0.0, 0.4979], ["Ga", 0.1667, 0.3333, 0.4979], ["Ga", 0.3333, 0.6667, 0.4979], ["Ga", 0.3333, 0.1667, 0.4979], ["Ga", 0.5, 0.5, 0.4979], ["Ga", 0.6667, 0.8333, 0.4979], ["Ga", 0.5, 0.0, 0.4979], ["Ga", 0.6667, 0.3333, 0.4979], ["Ga", 0.8333, 0.6667, 0.4979], ["Ga", 0.8333, 0.1667, 0.4979], ["N", 0.1667, 0.6667, 0.4839], ["N", 0.3333, 1.0, 0.4839], ["N", 0.1667, 0.1667, 0.4839], ["N", 0.3333, 0.5, 0.4839], ["N", 0.5, 0.8333, 0.4839], ["N", 0.5, 0.3333, 0.4839], ["N", 0.6667, 0.6667, 0.4839], ["N", 0.8333, 1.0, 0.4839], ["N", 0.6667, 0.1667, 0.4839], ["N", 0.8333, 0.5, 0.4839], ["N", 0.0, 0.8333, 0.4839], ["N", 1.0, 0.3333, 0.4839], ["Ga", 0.1667, 0.6667, 0.4413], ["Ga", 0.3333, 1.0, 0.4413], ["Ga", 0.1667, 0.1667, 0.4413], ["Ga", 0.3333, 0.5, 0.4413], ["Ga", 0.5, 0.8333, 0.4413], ["Ga", 0.5, 0.3333, 0.4413], ["Ga", 0.6667, 0.6667, 0.4413], ["Ga", 0.8333, 1.0, 0.4413], ["Ga", 0.6667, 0.1667, 0.4413], ["Ga", 0.8333, 0.5, 0.4413], ["Ga", 0.0, 0.8333, 0.4413], ["Ga", 1.0, 0.3333, 0.4413], ["N", 0.0, 0.5, 0.4274], ["N", 0.1667, 0.8333, 0.4274], ["N", 0.0, 0.0, 0.4274], ["N", 0.1667, 0.3333, 0.4274], ["N", 0.3333, 0.6667, 0.4274], ["N", 0.3333, 0.1667, 0.4274], ["N", 0.5, 0.5, 0.4274], ["N", 0.6667, 0.8333, 0.4274], ["N", 0.5, 0.0, 0.4274], ["N", 0.6667, 0.3333, 0.4274], ["N", 0.8333, 0.6667, 0.4274], ["N", 0.8333, 0.1667, 0.4274], ["Ga", 0.0, 0.5, 0.3848], ["Ga", 0.1667, 0.8333, 0.3848], ["Ga", 0.0, 0.0, 0.3848], ["Ga", 0.1667, 0.3333, 0.3848], ["Ga", 0.3333, 0.6667, 0.3848], ["Ga", 0.3333, 0.1667, 0.3848], ["Ga", 0.5, 0.5, 0.3848], ["Ga", 0.6667, 0.8333, 0.3848], ["Ga", 0.5, 0.0, 0.3848], ["Ga", 0.6667, 0.3333, 0.3848], ["Ga", 0.8333, 0.6667, 0.3848], ["Ga", 0.8333, 0.1667, 0.3848], ["N", 0.1667, 0.6667, 0.3708], ["N", 0.3333, 1.0, 0.3708], ["N", 0.1667, 0.1667, 0.3708], ["N", 0.3333, 0.5, 0.3708], ["N", 0.5, 0.8333, 0.3708], ["N", 0.5, 0.3333, 0.3708], ["N", 0.6667, 0.6667, 0.3708], ["N", 0.8333, 1.0, 0.3708], ["N", 0.6667, 0.1667, 0.3708], ["N", 0.8333, 0.5, 0.3708], ["N", 0.0, 0.8333, 0.3708], ["N", 1.0, 0.3333, 0.3708], ["H", 0.3333, 1.0, 0.3486], ["H", 0.1667, 0.1667, 0.3486], ["H", 0.3333, 0.5, 0.3486], ["H", 0.5, 0.8333, 0.3486], ["H", 0.6667, 0.6667, 0.3486], ["H", 0.6667, 0.1667, 0.3486], ["H", 0.8333, 0.5, 0.3486], ["H", 0.0, 0.8333, 0.3486], ["H", 1.0, 0.3333, 0.3486], ["Ga", 0.994, 0.4882, 0.0026], ["Ga", 0.1662, 0.8338, 0.0017], ["Ga", 0.0039, 0.0014, 0.9975], ["Ga", 0.1622, 0.3249, 0.9963], ["Ga", 0.3314, 0.6612, 0.0066], ["Ga", 0.3301, 0.1631, 0.9977], ["Ga", 0.4957, 0.4918, 0.9977], ["Ga", 0.6683, 0.8262, 0.0004], ["Ga", 0.4944, 0.0, 0.9997], ["Ga", 0.6606, 0.3301, 0.0016], ["Ga", 0.8334, 0.6644, 0.0036], ["Ga", 0.824, 0.1529, 0.9989], ["N", 0.163, 0.6618, 0.0133], ["N", 0.3318, 0.9974, 0.0148], ["N", 0.1657, 0.1644, 0.0135], ["N", 0.3288, 0.4936, 0.0135], ["N", 0.4998, 0.8319, 0.0123], ["N", 0.4946, 0.3285, 0.0146], ["N", 0.6621, 0.6586, 0.0142], ["N", 0.8326, 0.9927, 0.0139], ["N", 0.6628, 0.1625, 0.0135], ["N", 0.8309, 0.4954, 0.0155], ["N", 0.9997, 0.8338, 0.0148], ["N", 0.9944, 0.3213, 0.0138], ["Ga", 0.165, 0.6664, 0.0574], ["Ga", 0.3338, 0.0014, 0.0567], ["Ga", 0.1667, 0.1663, 0.0556], ["Ga", 0.3326, 0.4963, 0.0566], ["Ga", 0.5018, 0.8352, 0.0569], ["Ga", 0.4986, 0.3324, 0.0564], ["Ga", 0.6652, 0.6649, 0.0567], ["Ga", 0.8347, 0.9998, 0.0562], ["Ga", 0.6671, 0.1667, 0.0564], ["Ga", 0.8325, 0.499, 0.0575], ["Ga", 0.0001, 0.835, 0.0569], ["Ga", 0.9999, 0.3303, 0.0561], ["N", 0.0, 0.5, 0.0705], ["N", 0.1667, 0.8333, 0.0705], ["N", 0.0, 0.0, 0.0705], ["N", 0.1667, 0.3333, 0.0705], ["N", 0.3333, 0.6667, 0.0705], ["N", 0.3333, 0.1667, 0.0705], ["N", 0.5, 0.5, 0.0705], ["N", 0.6667, 0.8333, 0.0705], ["N", 0.5, 0.0, 0.0705], ["N", 0.6667, 0.3333, 0.0705], ["N", 0.8333, 0.6667, 0.0705], ["N", 0.8333, 0.1667, 0.0705], ["Ga", 0.0, 0.5, 0.1131], ["Ga", 0.1667, 0.8333, 0.1131], ["Ga", 0.0, 0.0, 0.1131], ["Ga", 0.1667, 0.3333, 0.1131], ["Ga", 0.3333, 0.6667, 0.1131], ["Ga", 0.3333, 0.1667, 0.1131], ["Ga", 0.5, 0.5, 0.1131], ["Ga", 0.6667, 0.8333, 0.1131], ["Ga", 0.5, 0.0, 0.1131], ["Ga", 0.6667, 0.3333, 0.1131], ["Ga", 0.8333, 0.6667, 0.1131], ["Ga", 0.8333, 0.1667, 0.1131], ["N", 0.1667, 0.6667, 0.127], ["N", 0.3333, 1.0, 0.127], ["N", 0.1667, 0.1667, 0.127], ["N", 0.3333, 0.5, 0.127], ["N", 0.5, 0.8333, 0.127], ["N", 0.5, 0.3333, 0.127], ["N", 0.6667, 0.6667, 0.127], ["N", 0.8333, 1.0, 0.127], ["N", 0.6667, 0.1667, 0.127], ["N", 0.8333, 0.5, 0.127], ["N", 0.0, 0.8333, 0.127], ["N", 1.0, 0.3333, 0.127], ["Ga", 0.1667, 0.6667, 0.1697], ["Ga", 0.3333, 1.0, 0.1697], ["Ga", 0.1667, 0.1667, 0.1697], ["Ga", 0.3333, 0.5, 0.1697], ["Ga", 0.5, 0.8333, 0.1697], ["Ga", 0.5, 0.3333, 0.1697], ["Ga", 0.6667, 0.6667, 0.1697], ["Ga", 0.8333, 1.0, 0.1697], ["Ga", 0.6667, 0.1667, 0.1697], ["Ga", 0.8333, 0.5, 0.1697], ["Ga", 0.0, 0.8333, 0.1697], ["Ga", 1.0, 0.3333, 0.1697], ["N", 0.0, 0.5, 0.1836], ["N", 0.1667, 0.8333, 0.1836], ["N", 0.0, 0.0, 0.1836], ["N", 0.1667, 0.3333, 0.1836], ["N", 0.3333, 0.6667, 0.1836], ["N", 0.3333, 0.1667, 0.1836], ["N", 0.5, 0.5, 0.1836], ["N", 0.6667, 0.8333, 0.1836], ["N", 0.5, 0.0, 0.1836], ["N", 0.6667, 0.3333, 0.1836], ["N", 0.8333, 0.6667, 0.1836], ["N", 0.8333, 0.1667, 0.1836], ["Ga", 0.0, 0.5, 0.2262], ["Ga", 0.1667, 0.8333, 0.2262], ["Ga", 0.0, 0.0, 0.2262], ["Ga", 0.1667, 0.3333, 0.2262], ["Ga", 0.3333, 0.6667, 0.2262], ["Ga", 0.3333, 0.1667, 0.2262], ["Ga", 0.5, 0.5, 0.2262], ["Ga", 0.6667, 0.8333, 0.2262], ["Ga", 0.5, 0.0, 0.2262], ["Ga", 0.6667, 0.3333, 0.2262], ["Ga", 0.8333, 0.6667, 0.2262], ["Ga", 0.8333, 0.1667, 0.2262], ["N", 0.1667, 0.6667, 0.2402], ["N", 0.3333, 1.0, 0.2402], ["N", 0.1667, 0.1667, 0.2402], ["N", 0.3333, 0.5, 0.2402], ["N", 0.5, 0.8333, 0.2402], ["N", 0.5, 0.3333, 0.2402], ["N", 0.6667, 0.6667, 0.2402], ["N", 0.8333, 1.0, 0.2402], ["N", 0.6667, 0.1667, 0.2402], ["N", 0.8333, 0.5, 0.2402], ["N", 0.0, 0.8333, 0.2402], ["N", 1.0, 0.3333, 0.2402], ["H", 0.3333, 1.0, 0.2624], ["H", 0.1667, 0.1667, 0.2624], ["H", 0.3333, 0.5, 0.2624], ["H", 0.5, 0.8333, 0.2624], ["H", 0.6667, 0.6667, 0.2624], ["H", 0.6667, 0.1667, 0.2624], ["H", 0.8333, 0.5, 0.2624], ["H", 0.0, 0.8333, 0.2624], ["H", 1.0, 0.3333, 0.2624], ["O", 0.8101, 0.9601, 0.9054], ["Al", 0.7117, 0.5687, 0.7193], ["Al", 0.1588, 0.8436, 0.893], ["Al", 0.9152, 0.0658, 0.6738], ["O", 0.9153, 0.3256, 0.9115], ["O", 0.2609, 0.0303, 0.7977], ["Al", 0.4913, 0.3285, 0.942], ["Al", 0.4593, 0.7673, 0.7711], ["Al", 0.861, 0.5331, 0.6662], ["O", 0.3414, 0.9866, 0.7041], ["O", 0.8337, 0.62, 0.859], ["O", 0.8823, 0.1396, 0.8662], ["O", 0.5629, 0.1713, 0.682], ["O", 0.5679, 0.4068, 0.7037], ["Al", 0.6315, 0.3228, 0.837], ["Al", 0.2924, 0.4224, 0.7798], ["Al", 0.038, 0.7062, 0.7215], ["N", 0.0012, 0.9884, 0.955], ["O", 0.6864, 0.8159, 0.96], ["Al", 0.3181, 0.99, 0.9401], ["Al", 0.9331, 0.5237, 0.8561], ["O", 0.5107, 0.8426, 0.8063], ["Al", 0.0188, 0.8522, 0.6666], ["O", 0.8963, 0.8483, 0.7598], ["O", 0.044, 0.4168, 0.7327], ["O", 0.0543, 0.4426, 0.8606], ["O", 0.1681, 0.8572, 0.9617], ["O", 0.9858, 0.0096, 0.8012], ["Al", 0.6284, 0.5641, 0.7928], ["Al", 0.3028, 0.4418, 0.9327], ["O", 0.6836, 0.6605, 0.9104], ["Al", 0.8831, 0.7641, 0.8338], ["Al", 0.502, 0.8261, 0.6628], ["Al", 0.6324, 0.2927, 0.7816], ["O", 0.9916, 0.7791, 0.9111], ["Al", 0.833, 0.9726, 0.9434], ["Al", 0.6725, 0.6624, 0.6632], ["O", 0.9786, 0.1327, 0.7505], ["N", 0.1432, 0.3206, 0.9554], ["O", 0.8392, 0.9679, 0.7069], ["O", 0.4081, 0.6362, 0.9309], ["O", 0.3417, 0.315, 0.9136], ["O", 0.9719, 0.5057, 0.818], ["O", 0.9881, 0.6135, 0.7553], ["Al", 0.3897, 0.0341, 0.6665], ["N", 0.5809, 0.1582, 0.8127], ["O", 0.0755, 0.1653, 0.9002], ["Al", 0.5807, 0.6576, 0.9385], ["O", 0.2266, 0.3234, 0.6484], ["N", 0.8668, 0.5504, 0.7061], ["O", 0.5991, 0.9567, 0.8526], ["Al", 0.2973, 0.1755, 0.773], ["Al", 0.9464, 0.0266, 0.8793], ["Al", 0.9731, 0.9713, 0.7324], ["Al", 0.3783, 0.862, 0.7184], ["O", 0.6763, 0.6943, 0.7011], ["O", 0.3138, 0.3284, 0.751], ["Al", 0.6408, 0.0265, 0.8157], ["O", 0.0424, 0.2105, 0.693], ["Al", 0.244, 0.5303, 0.8704], ["Al", 0.2211, 0.0358, 0.7139], ["O", 0.258, 0.4231, 0.8446], ["Al", 0.421, 0.808, 0.8406], ["O", 0.3794, 0.7044, 0.8734], ["Al", 0.8214, 0.6526, 0.8965], ["O", 0.3333, 0.6883, 0.6512], ["O", 0.8737, 0.664, 0.9636], ["O", 0.796, 0.1104, 0.6571], ["N", 0.1866, 0.8585, 0.6535], ["O", 0.6293, 0.7878, 0.6484], ["O", 0.3254, 0.9055, 0.8394], ["Al", 0.2225, 0.5479, 0.7262], ["O", 0.6638, 0.3609, 0.9613], ["O", 0.7909, 0.0524, 0.7965], ["N", 0.5544, 0.9008, 0.6996], ["O", 0.2443, 0.6522, 0.8239], ["O", 0.3964, 0.8628, 0.7548], ["O", 0.7392, 0.7386, 0.8093], ["Al", 0.631, 0.0528, 0.9375], ["N", 0.807, 0.1231, 0.9571], ["N", 0.6966, 0.4528, 0.8069], ["N", 0.4853, 0.4838, 0.9571], ["O", 0.5567, 0.2938, 0.908], ["Al", 0.8936, 0.552, 0.7893], ["O", 0.2891, 0.4745, 0.703], ["O", 0.4758, 0.2354, 0.7608], ["Al", 0.3568, 0.3527, 0.8302], ["O", 0.7969, 0.3643, 0.7656], ["Al", 0.1858, 0.6927, 0.6673], ["O", 0.4849, 0.9643, 0.6471], ["Al", 0.9682, 0.3059, 0.9464], ["O", 0.1607, 0.0369, 0.7508], ["Al", 0.3908, 0.0774, 0.8245], ["Al", 0.7359, 0.3206, 0.8999], ["Al", 0.0711, 0.9225, 0.7865], ["Al", 0.1562, 0.7545, 0.8285], ["O", 0.7147, 0.3851, 0.6503], ["Al", 0.4817, 0.3765, 0.7381], ["Al", 0.4031, 0.7678, 0.9101], ["O", 0.0953, 0.7046, 0.8654], ["Al", 0.0203, 0.2942, 0.8872], ["Al", 0.6781, 0.1121, 0.6888], ["N", 0.2515, 0.0367, 0.9044], ["N", 0.4326, 0.2487, 0.8485], ["Al", 0.005, 0.8265, 0.9478], ["O", 0.8228, 0.5015, 0.9123], ["N", 0.8507, 0.6899, 0.653], ["O", 0.9881, 0.9881, 0.6515], ["N", 0.3355, 0.1595, 0.957], ["Al", 0.965, 0.2386, 0.7237], ["O", 0.9537, 0.4494, 0.963], ["O", 0.5459, 0.4924, 0.6511], ["Al", 0.7908, 0.8845, 0.7848], ["O", 0.5715, 0.9023, 0.9147], ["Al", 0.665, 0.8368, 0.7184], ["O", 0.0935, 0.3509, 0.7935], ["O", 0.6374, 0.8218, 0.7573], ["N", 0.6286, 0.5361, 0.754], ["O", 0.0218, 0.5489, 0.6523], ["O", 0.2508, 0.255, 0.8011], ["O", 0.8061, 0.2302, 0.7138], ["Al", 0.5466, 0.3213, 0.6696], ["Al", 0.1113, 0.4665, 0.8219], ["N", 0.0128, 0.7583, 0.8076], ["O", 0.2847, 0.1993, 0.6989], ["Al", 0.8881, 0.4307, 0.7332], ["Al", 0.3901, 0.2125, 0.8894], ["O", 0.4513, 0.4976, 0.8044], ["O", 0.1939, 0.4421, 0.9028], ["O", 0.2843, 0.8259, 0.9154], ["O", 0.3244, 0.5853, 0.7615], ["Al", 0.8317, 0.497, 0.9501], ["Al", 0.1797, 0.1494, 0.9309], ["Al", 0.9836, 0.1606, 0.7894], ["N", 0.2036, 0.6961, 0.708], ["Al", 0.7033, 0.0198, 0.8847], ["O", 0.6661, 0.1404, 0.9039], ["O", 0.7669, 0.3587, 0.8623], ["N", 0.0447, 0.8779, 0.7068], ["Al", 0.2292, 0.3154, 0.6857], ["O", 0.9457, 0.8982, 0.859], ["O", 0.4807, 0.0081, 0.9585], ["O", 0.4034, 0.1824, 0.6475]]}, "structure_after_r2scan": {"lattice_angstrom": [[9.567, 5.524, 0.0], [-9.567, 5.524, 0.0], [0.0, 0.0, 45.923]], "sites_fractional": [["Ga", 0.0057, 0.507, 0.6115], ["Ga", 0.1728, 0.8419, 0.612], ["Ga", 0.0029, 0.0044, 0.6101], ["Ga", 0.1739, 0.3356, 0.6126], ["Ga", 0.3341, 0.6684, 0.61], ["Ga", 0.3396, 0.1738, 0.6098], ["Ga", 0.5016, 0.4983, 0.6118], ["Ga", 0.6659, 0.8308, 0.6081], ["Ga", 0.4995, 0.0016, 0.6076], ["Ga", 0.6741, 0.3438, 0.6105], ["Ga", 0.8401, 0.6744, 0.6111], ["Ga", 0.8275, 0.1631, 0.615], ["N", 0.1698, 0.6714, 0.5968], ["N", 0.3354, 0.0046, 0.5955], ["N", 0.1694, 0.1677, 0.5966], ["N", 0.3382, 0.5045, 0.5973], ["N", 0.5013, 0.8342, 0.5955], ["N", 0.5063, 0.3386, 0.5958], ["N", 0.6696, 0.6664, 0.5964], ["N", 0.8333, 0.003, 0.5979], ["N", 0.6704, 0.1721, 0.5983], ["N", 0.8414, 0.5075, 0.5966], ["N", 0.005, 0.8396, 0.5966], ["N", 0.9991, 0.3324, 0.6007], ["Ga", 0.1669, 0.6677, 0.5545], ["Ga", 0.3325, 0.0002, 0.5539], ["Ga", 0.1673, 0.1667, 0.5545], ["Ga", 0.3345, 0.5006, 0.5548], ["Ga", 0.4996, 0.8326, 0.5536], ["Ga", 0.5009, 0.3342, 0.5541], ["Ga", 0.6669, 0.6655, 0.5543], ["Ga", 0.8338, 0.0011, 0.5547], ["Ga", 0.6682, 0.1682, 0.5549], ["Ga", 0.8347, 0.5015, 0.5545], ["Ga", 0.0009, 0.8339, 0.5546], ["Ga", 0.9999, 0.3329, 0.556], ["N", 0.0, 0.5, 0.5405], ["N", 0.1667, 0.8333, 0.5405], ["N", 0.0, 0.0, 0.5405], ["N", 0.1667, 0.3333, 0.5405], ["N", 0.3333, 0.6667, 0.5405], ["N", 0.3333, 0.1667, 0.5405], ["N", 0.5, 0.5, 0.5405], ["N", 0.6667, 0.8333, 0.5405], ["N", 0.5, 0.0, 0.5405], ["N", 0.6667, 0.3333, 0.5405], ["N", 0.8333, 0.6667, 0.5405], ["N", 0.8333, 0.1667, 0.5405], ["Ga", 0.0, 0.5, 0.4979], ["Ga", 0.1667, 0.8333, 0.4979], ["Ga", 0.0, 0.0, 0.4979], ["Ga", 0.1667, 0.3333, 0.4979], ["Ga", 0.3333, 0.6667, 0.4979], ["Ga", 0.3333, 0.1667, 0.4979], ["Ga", 0.5, 0.5, 0.4979], ["Ga", 0.6667, 0.8333, 0.4979], ["Ga", 0.5, 0.0, 0.4979], ["Ga", 0.6667, 0.3333, 0.4979], ["Ga", 0.8333, 0.6667, 0.4979], ["Ga", 0.8333, 0.1667, 0.4979], ["N", 0.1667, 0.6667, 0.4839], ["N", 0.3333, 1.0, 0.4839], ["N", 0.1667, 0.1667, 0.4839], ["N", 0.3333, 0.5, 0.4839], ["N", 0.5, 0.8333, 0.4839], ["N", 0.5, 0.3333, 0.4839], ["N", 0.6667, 0.6667, 0.4839], ["N", 0.8333, 1.0, 0.4839], ["N", 0.6667, 0.1667, 0.4839], ["N", 0.8333, 0.5, 0.4839], ["N", 0.0, 0.8333, 0.4839], ["N", 1.0, 0.3333, 0.4839], ["Ga", 0.1667, 0.6667, 0.4413], ["Ga", 0.3333, 1.0, 0.4413], ["Ga", 0.1667, 0.1667, 0.4413], ["Ga", 0.3333, 0.5, 0.4413], ["Ga", 0.5, 0.8333, 0.4413], ["Ga", 0.5, 0.3333, 0.4413], ["Ga", 0.6667, 0.6667, 0.4413], ["Ga", 0.8333, 1.0, 0.4413], ["Ga", 0.6667, 0.1667, 0.4413], ["Ga", 0.8333, 0.5, 0.4413], ["Ga", 0.0, 0.8333, 0.4413], ["Ga", 1.0, 0.3333, 0.4413], ["N", 0.0, 0.5, 0.4274], ["N", 0.1667, 0.8333, 0.4274], ["N", 0.0, 0.0, 0.4274], ["N", 0.1667, 0.3333, 0.4274], ["N", 0.3333, 0.6667, 0.4274], ["N", 0.3333, 0.1667, 0.4274], ["N", 0.5, 0.5, 0.4274], ["N", 0.6667, 0.8333, 0.4274], ["N", 0.5, 0.0, 0.4274], ["N", 0.6667, 0.3333, 0.4274], ["N", 0.8333, 0.6667, 0.4274], ["N", 0.8333, 0.1667, 0.4274], ["Ga", 0.0, 0.5, 0.3848], ["Ga", 0.1667, 0.8333, 0.3848], ["Ga", 0.0, 0.0, 0.3848], ["Ga", 0.1667, 0.3333, 0.3848], ["Ga", 0.3333, 0.6667, 0.3848], ["Ga", 0.3333, 0.1667, 0.3848], ["Ga", 0.5, 0.5, 0.3848], ["Ga", 0.6667, 0.8333, 0.3848], ["Ga", 0.5, 0.0, 0.3848], ["Ga", 0.6667, 0.3333, 0.3848], ["Ga", 0.8333, 0.6667, 0.3848], ["Ga", 0.8333, 0.1667, 0.3848], ["N", 0.1667, 0.6667, 0.3708], ["N", 0.3333, 1.0, 0.3708], ["N", 0.1667, 0.1667, 0.3708], ["N", 0.3333, 0.5, 0.3708], ["N", 0.5, 0.8333, 0.3708], ["N", 0.5, 0.3333, 0.3708], ["N", 0.6667, 0.6667, 0.3708], ["N", 0.8333, 1.0, 0.3708], ["N", 0.6667, 0.1667, 0.3708], ["N", 0.8333, 0.5, 0.3708], ["N", 0.0, 0.8333, 0.3708], ["N", 1.0, 0.3333, 0.3708], ["H", 0.3333, 1.0, 0.3486], ["H", 0.1667, 0.1667, 0.3486], ["H", 0.3333, 0.5, 0.3486], ["H", 0.5, 0.8333, 0.3486], ["H", 0.6667, 0.6667, 0.3486], ["H", 0.6667, 0.1667, 0.3486], ["H", 0.8333, 0.5, 0.3486], ["H", 0.0, 0.8333, 0.3486], ["H", 1.0, 0.3333, 0.3486], ["Ga", 0.9927, 0.4895, 0.0024], ["Ga", 0.1655, 0.836, 0.0014], ["Ga", 0.0026, 0.0033, 0.9974], ["Ga", 0.1611, 0.327, 0.9962], ["Ga", 0.3309, 0.6627, 0.0059], ["Ga", 0.3291, 0.1649, 0.9975], ["Ga", 0.4949, 0.4937, 0.9975], ["Ga", 0.6679, 0.828, 0.0003], ["Ga", 0.4933, 0.0019, 0.9995], ["Ga", 0.6596, 0.3321, 0.0013], ["Ga", 0.8331, 0.6662, 0.0035], ["Ga", 0.823, 0.1546, 0.9988], ["N", 0.1624, 0.6635, 0.0131], ["N", 0.331, 0.999, 0.0148], ["N", 0.1648, 0.1661, 0.0134], ["N", 0.3282, 0.4954, 0.0135], ["N", 0.4992, 0.8336, 0.0124], ["N", 0.4942, 0.3304, 0.0145], ["N", 0.662, 0.6605, 0.0142], ["N", 0.8317, 0.9946, 0.014], ["N", 0.6619, 0.1644, 0.0135], ["N", 0.83, 0.4969, 0.0155], ["N", 0.9993, 0.8355, 0.0148], ["N", 0.9934, 0.3231, 0.0139], ["Ga", 0.165, 0.6666, 0.0571], ["Ga", 0.3337, 0.0016, 0.0566], ["Ga", 0.1666, 0.1665, 0.0554], ["Ga", 0.3324, 0.4965, 0.0564], ["Ga", 0.5017, 0.8353, 0.0566], ["Ga", 0.4985, 0.3326, 0.0562], ["Ga", 0.6652, 0.6651, 0.0565], ["Ga", 0.8347, 1.0, 0.0561], ["Ga", 0.6669, 0.1669, 0.0562], ["Ga", 0.8322, 0.4991, 0.0574], ["Ga", 0.0001, 0.8352, 0.0568], ["Ga", 0.9997, 0.3304, 0.056], ["N", 0.0, 0.5, 0.0705], ["N", 0.1667, 0.8333, 0.0705], ["N", 0.0, 0.0, 0.0705], ["N", 0.1667, 0.3333, 0.0705], ["N", 0.3333, 0.6667, 0.0705], ["N", 0.3333, 0.1667, 0.0705], ["N", 0.5, 0.5, 0.0705], ["N", 0.6667, 0.8333, 0.0705], ["N", 0.5, 0.0, 0.0705], ["N", 0.6667, 0.3333, 0.0705], ["N", 0.8333, 0.6667, 0.0705], ["N", 0.8333, 0.1667, 0.0705], ["Ga", 0.0, 0.5, 0.1131], ["Ga", 0.1667, 0.8333, 0.1131], ["Ga", 0.0, 0.0, 0.1131], ["Ga", 0.1667, 0.3333, 0.1131], ["Ga", 0.3333, 0.6667, 0.1131], ["Ga", 0.3333, 0.1667, 0.1131], ["Ga", 0.5, 0.5, 0.1131], ["Ga", 0.6667, 0.8333, 0.1131], ["Ga", 0.5, 0.0, 0.1131], ["Ga", 0.6667, 0.3333, 0.1131], ["Ga", 0.8333, 0.6667, 0.1131], ["Ga", 0.8333, 0.1667, 0.1131], ["N", 0.1667, 0.6667, 0.127], ["N", 0.3333, 1.0, 0.127], ["N", 0.1667, 0.1667, 0.127], ["N", 0.3333, 0.5, 0.127], ["N", 0.5, 0.8333, 0.127], ["N", 0.5, 0.3333, 0.127], ["N", 0.6667, 0.6667, 0.127], ["N", 0.8333, 1.0, 0.127], ["N", 0.6667, 0.1667, 0.127], ["N", 0.8333, 0.5, 0.127], ["N", 0.0, 0.8333, 0.127], ["N", 1.0, 0.3333, 0.127], ["Ga", 0.1667, 0.6667, 0.1697], ["Ga", 0.3333, 1.0, 0.1697], ["Ga", 0.1667, 0.1667, 0.1697], ["Ga", 0.3333, 0.5, 0.1697], ["Ga", 0.5, 0.8333, 0.1697], ["Ga", 0.5, 0.3333, 0.1697], ["Ga", 0.6667, 0.6667, 0.1697], ["Ga", 0.8333, 1.0, 0.1697], ["Ga", 0.6667, 0.1667, 0.1697], ["Ga", 0.8333, 0.5, 0.1697], ["Ga", 0.0, 0.8333, 0.1697], ["Ga", 1.0, 0.3333, 0.1697], ["N", 0.0, 0.5, 0.1836], ["N", 0.1667, 0.8333, 0.1836], ["N", 0.0, 0.0, 0.1836], ["N", 0.1667, 0.3333, 0.1836], ["N", 0.3333, 0.6667, 0.1836], ["N", 0.3333, 0.1667, 0.1836], ["N", 0.5, 0.5, 0.1836], ["N", 0.6667, 0.8333, 0.1836], ["N", 0.5, 0.0, 0.1836], ["N", 0.6667, 0.3333, 0.1836], ["N", 0.8333, 0.6667, 0.1836], ["N", 0.8333, 0.1667, 0.1836], ["Ga", 0.0, 0.5, 0.2262], ["Ga", 0.1667, 0.8333, 0.2262], ["Ga", 0.0, 0.0, 0.2262], ["Ga", 0.1667, 0.3333, 0.2262], ["Ga", 0.3333, 0.6667, 0.2262], ["Ga", 0.3333, 0.1667, 0.2262], ["Ga", 0.5, 0.5, 0.2262], ["Ga", 0.6667, 0.8333, 0.2262], ["Ga", 0.5, 0.0, 0.2262], ["Ga", 0.6667, 0.3333, 0.2262], ["Ga", 0.8333, 0.6667, 0.2262], ["Ga", 0.8333, 0.1667, 0.2262], ["N", 0.1667, 0.6667, 0.2402], ["N", 0.3333, 1.0, 0.2402], ["N", 0.1667, 0.1667, 0.2402], ["N", 0.3333, 0.5, 0.2402], ["N", 0.5, 0.8333, 0.2402], ["N", 0.5, 0.3333, 0.2402], ["N", 0.6667, 0.6667, 0.2402], ["N", 0.8333, 1.0, 0.2402], ["N", 0.6667, 0.1667, 0.2402], ["N", 0.8333, 0.5, 0.2402], ["N", 0.0, 0.8333, 0.2402], ["N", 1.0, 0.3333, 0.2402], ["H", 0.3333, 1.0, 0.2624], ["H", 0.1667, 0.1667, 0.2624], ["H", 0.3333, 0.5, 0.2624], ["H", 0.5, 0.8333, 0.2624], ["H", 0.6667, 0.6667, 0.2624], ["H", 0.6667, 0.1667, 0.2624], ["H", 0.8333, 0.5, 0.2624], ["H", 0.0, 0.8333, 0.2624], ["H", 1.0, 0.3333, 0.2624], ["O", 0.8084, 0.9649, 0.9052], ["Al", 0.7094, 0.5738, 0.7197], ["Al", 0.1564, 0.8494, 0.8927], ["Al", 0.9133, 0.0699, 0.6742], ["O", 0.9131, 0.3297, 0.9115], ["O", 0.2562, 0.0365, 0.7979], ["Al", 0.4882, 0.3321, 0.9417], ["Al", 0.4554, 0.7718, 0.7713], ["Al", 0.8577, 0.5355, 0.6665], ["O", 0.3375, 0.9897, 0.704], ["O", 0.8299, 0.6249, 0.8591], ["O", 0.8798, 0.1449, 0.8661], ["O", 0.5597, 0.1728, 0.682], ["O", 0.5662, 0.411, 0.7039], ["Al", 0.6273, 0.3278, 0.8369], ["Al", 0.2895, 0.4277, 0.7799], ["Al", 0.0361, 0.7137, 0.7218], ["N", 0.9988, 0.9914, 0.9551], ["O", 0.685, 0.8186, 0.96], ["Al", 0.3165, 0.9948, 0.9395], ["Al", 0.9286, 0.5282, 0.8559], ["O", 0.5056, 0.8475, 0.8063], ["Al", 0.016, 0.8557, 0.6669], ["O", 0.8937, 0.855, 0.7601], ["O", 0.0398, 0.4217, 0.7325], ["O", 0.0491, 0.4468, 0.8606], ["O", 0.1671, 0.8623, 0.9616], ["O", 0.9822, 0.0174, 0.8013], ["Al", 0.6253, 0.5697, 0.7929], ["Al", 0.2992, 0.4461, 0.9323], ["O", 0.6802, 0.664, 0.9103], ["Al", 0.8788, 0.7695, 0.8341], ["Al", 0.4982, 0.8273, 0.6629], ["Al", 0.6301, 0.2988, 0.7818], ["O", 0.9891, 0.7828, 0.9111], ["Al", 0.8306, 0.9751, 0.9431], ["Al", 0.6693, 0.6646, 0.6634], ["O", 0.9752, 0.1383, 0.7504], ["N", 0.1411, 0.3242, 0.9554], ["O", 0.8364, 0.9711, 0.7069], ["O", 0.4045, 0.6416, 0.9317], ["O", 0.3396, 0.3199, 0.9138], ["O", 0.9688, 0.512, 0.818], ["O", 0.9853, 0.6212, 0.7556], ["Al", 0.3867, 0.0364, 0.6666], ["N", 0.5765, 0.1637, 0.8128], ["O", 0.0724, 0.1712, 0.9002], ["Al", 0.5773, 0.6613, 0.9383], ["O", 0.2226, 0.3273, 0.6485], ["N", 0.8652, 0.5565, 0.7062], ["O", 0.5955, 0.9615, 0.8527], ["Al", 0.2943, 0.1814, 0.773], ["Al", 0.9446, 0.0327, 0.879], ["Al", 0.9707, 0.9772, 0.7328], ["Al", 0.3749, 0.8657, 0.7185], ["O", 0.6732, 0.6982, 0.7011], ["O", 0.3121, 0.3352, 0.7509], ["Al", 0.6356, 0.0315, 0.8157], ["O", 0.0392, 0.2162, 0.693], ["Al", 0.2397, 0.5368, 0.87], ["Al", 0.2185, 0.041, 0.714], ["O", 0.2531, 0.4278, 0.8445], ["Al", 0.4169, 0.813, 0.8406], ["O", 0.3769, 0.7098, 0.8735], ["Al", 0.8191, 0.6573, 0.8964], ["O", 0.3293, 0.6909, 0.6511], ["O", 0.8736, 0.667, 0.9636], ["O", 0.7931, 0.1115, 0.6568], ["N", 0.1832, 0.8608, 0.6535], ["O", 0.6246, 0.7883, 0.6482], ["O", 0.3213, 0.9108, 0.8396], ["Al", 0.2186, 0.5522, 0.7263], ["O", 0.6624, 0.3647, 0.9612], ["O", 0.7846, 0.0567, 0.7961], ["N", 0.5502, 0.9027, 0.6996], ["O", 0.2403, 0.6565, 0.8244], ["O", 0.3931, 0.8677, 0.7548], ["O", 0.7351, 0.7447, 0.8097], ["Al", 0.6286, 0.0562, 0.9373], ["N", 0.8048, 0.1256, 0.9571], ["N", 0.6934, 0.4584, 0.8071], ["N", 0.4833, 0.4876, 0.9569], ["O", 0.5529, 0.2968, 0.9079], ["Al", 0.8896, 0.5595, 0.7898], ["O", 0.2858, 0.4805, 0.7027], ["O", 0.4729, 0.2409, 0.7609], ["Al", 0.3548, 0.3599, 0.8302], ["O", 0.7949, 0.3701, 0.7659], ["Al", 0.1819, 0.6948, 0.6675], ["O", 0.4811, 0.9653, 0.6471], ["Al", 0.9662, 0.3085, 0.946], ["O", 0.1583, 0.0428, 0.7506], ["Al", 0.3865, 0.083, 0.8246], ["Al", 0.7321, 0.3244, 0.8996], ["Al", 0.0669, 0.9289, 0.787], ["Al", 0.1518, 0.7593, 0.8287], ["O", 0.7117, 0.3877, 0.6504], ["Al", 0.4809, 0.3828, 0.7386], ["Al", 0.4004, 0.7725, 0.9101], ["O", 0.0914, 0.7091, 0.8656], ["Al", 0.018, 0.3, 0.8868], ["Al", 0.6735, 0.1123, 0.689], ["N", 0.247, 0.0419, 0.9044], ["N", 0.4289, 0.2542, 0.8485], ["Al", 0.0036, 0.83, 0.9477], ["O", 0.8194, 0.5054, 0.9122], ["N", 0.8479, 0.6927, 0.653], ["O", 0.9855, 0.9918, 0.6515], ["N", 0.334, 0.1632, 0.957], ["Al", 0.9604, 0.2435, 0.7237], ["O", 0.9505, 0.4509, 0.963], ["O", 0.5441, 0.4949, 0.6509], ["Al", 0.7871, 0.8901, 0.785], ["O", 0.5697, 0.9057, 0.9147], ["Al", 0.6625, 0.8406, 0.7186], ["O", 0.0885, 0.355, 0.7935], ["O", 0.6332, 0.8268, 0.7573], ["N", 0.6269, 0.5416, 0.7542], ["O", 0.0183, 0.5519, 0.6522], ["O", 0.2501, 0.2628, 0.801], ["O", 0.8006, 0.2282, 0.7136], ["Al", 0.5434, 0.3231, 0.6702], ["Al", 0.1062, 0.4708, 0.8218], ["N", 0.0085, 0.7642, 0.808], ["O", 0.2805, 0.2026, 0.6982], ["Al", 0.8889, 0.4426, 0.7344], ["Al", 0.3862, 0.2172, 0.889], ["O", 0.4483, 0.5053, 0.8044], ["O", 0.1918, 0.4482, 0.9025], ["O", 0.2841, 0.8338, 0.9152], ["O", 0.319, 0.5901, 0.7616], ["Al", 0.83, 0.5001, 0.9498], ["Al", 0.1777, 0.1534, 0.9305], ["Al", 0.9767, 0.1658, 0.7893], ["N", 0.2, 0.7004, 0.7081], ["Al", 0.7008, 0.0239, 0.8845], ["O", 0.6643, 0.1447, 0.9039], ["O", 0.7631, 0.3633, 0.8621], ["N", 0.0416, 0.883, 0.7068], ["Al", 0.2263, 0.3206, 0.6859], ["O", 0.944, 0.9038, 0.8592], ["O", 0.4791, 0.0123, 0.9586], ["O", 0.4014, 0.1844, 0.6474]]}, "definitions": "The barrier for holes is the channel's valence edge less the insulator's, and that for electrons is the insulator's conduction edge less the channel's. By our own rule, the glass's valence edge passes over one filled level for every 20 anions, which in oxides usually puts it 0.2 to 0.7 eV under the highest, and with nitrogen can put it further. Its conduction edge passes over up to as many empty levels that are spread over fewer than ten atoms.", "run_times": ["r²SCAN and HSE06 on the channel's crystal (4 atoms): 11 s on 16 vCPUs (Intel Xeon).", "melt, quench and vibrations of the glass with PET-MAD, 6 runs (130 atoms): 1,934 to 3,005 s each on 4 vCPUs (AMD EPYC).", "r²SCAN relaxation of the glass in the DFT code, 6 runs (130 atoms): 76 to 394 s each on 16 vCPUs (AMD EPYC, Intel Xeon).", "levels of the glass in the DFT code, once with HSE06 and twice with dielectric-dependent PBE0, 6 runs (130 atoms): 138 to 437 s each on 16 vCPUs (AMD EPYC, Intel Xeon).", "melt and quench of the insulator on the channel with PET-MAD, 10 runs (311 atoms): 803 to 2,347 s each on 16 vCPUs (AMD EPYC, Intel Xeon).", "r²SCAN relaxation of the stack in the DFT code, 10 runs (401 atoms): 290 to 857 s each on 16 vCPUs (AMD EPYC, Intel Xeon)."]}